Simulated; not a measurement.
{"formula": "Cr2O3", "space_group": "R-3c", "property": "the gap and the moments in a hybrid functional", "method": {"name": "a hybrid functional, starting from the crystal as relaxed in r²SCAN+U (U = 1 eV on Cr)", "program": "dft", "settings": {"hybrid": "r2SCAN0"}, "run_in": "r²SCAN0", "as_run": ["The DFT code calculated the crystal as relaxed in r²SCAN+U, with no atom moved and in its magnetic order, in r²SCAN0, which has 25% exact exchange at every range, with the rest of exchange and correlation from r²SCAN."], "in_general": "Bands and any moments are made self-consistent in the hybrid from the ground state's magnetic order, with atoms held and without spin–orbit coupling. The less a crystal screens, the more exact exchange it needs. In our tests against 125 nonmagnetic solids' measured gaps, HSE06 was mostly nearer where PBE0 gave under 5 eV, which averaged 0.5 too wide. PBE0 was nearer above. Beyond 6.5 eV both fell short. The DFT code gives the levels and the moments, and our own scripts find the band edges among them."}, "notes": ["The DFT code calculated the crystal as relaxed in r²SCAN+U, with no atom moved and in its magnetic order, in r²SCAN0, which has 25% exact exchange at every range, with the rest of exchange and correlation from r²SCAN."], "values": {"band_gap_by_r²SCAN0_in_eV": 6.08}, "structure": {"cell": {"a": 4.966, "c": 13.635}, "sites": [["Cr", "12c", 0, 0, 0.1525], ["O", "18e", 0.3057, 0, 0.25]], "relaxed_in": "r²SCAN+U (U = 1 eV on Cr)", "starting_structure": "a measured one from the Crystallography Open Database"}, "notes_on_the_results": {"notes": ["Band gap (r²SCAN0): 6.08 eV, indirect, from a point near k = (0.17, 0.17, 0) to a point near k = (0, 0.37, 0.67). The least direct gap is 6.10 eV, at the zone-boundary point k = (0, 0.5, 1). r²SCAN+U's own gap is 3.03 eV, and its least direct gap is 3.10 eV. Here k is in the reciprocal axes of the conventional cell.", "Moments in r²SCAN0: Cr 2.46 (2.40 before) μB, with a net moment of 0.00 μB per formula unit."]}, "run_times": {"this_calculation": ["r²SCAN0 single point with band energies (10 atoms, 4×4×4 k-mesh, bands at 3 k-points, spin-polarised): 1.9 min on 16 vCPUs (Intel Xeon)."]}}